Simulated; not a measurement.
{"formula": "C5H7N3O2S", "space_group": "P2_1/c", "property": "orbital make-up of the electronic states", "method": {"name": "r²SCAN+rVV10, with Löwdin's projections of the states", "program": "our DFT code", "known_error": "In our tests on 61 crystals, our DFT code and VASP agreed within 0.05 eV on a centre and 1 point on a share nine times in ten, but another choice of orbitals often changes a share by 10 to 60% of itself, and typically moves a centre by 0.1 eV, or by 0.3 for an early metal's d and 0.7 for a metal's p."}, "notes": ["Our DFT code projects the states on free atoms' orbitals, made orthogonal by Löwdin's method, and our own script averages over energy, so counts and shares are approximate.", "A shell's centre is the mean energy of the middle 80% of its filled states, over all its element's atoms, and its marks are the means around their 10% and 90% points. Its count includes its share of the bonds, so a formally empty shell has one too.", "Energies are from the valence-band top, and states are counted down to −12 eV. A shell may have gaps between its marks, so its centre is a mean and needn't be a level. Weight in a distant band can pull a mark far out, and the centre too.", "The shares of the highest filled and the lowest empty state are means over any states that are degenerate with them. Those within 0.3 eV can differ, since a flatter band nearby can outweigh that state.", "The rest of the states lies in shells that aren't named, such as most elements' outer s, or in no orbital, as between the atoms.", "The remaining notes are on the crystal's structure and ground state.", "In a crystal of molecules, the gap in r²SCAN+rVV10 was typically 35 to 45% narrower than by G₀W₀ in our tests."], "caution": "Some of these results are doubtful; see the notes after them.", "structure": {"cell": {"a": 5.137, "b": 8.934, "c": 15.578, "beta": 100.07}, "sites": [["C", "4e", -0.0052, 0.1589, 0.1923], ["C", "4e", 0.1306, 0.7384, 0.5999], ["C", "4e", 0.1606, 0.611, 0.2383], ["C", "4e", 0.1755, 0.0861, 0.3968], ["C", "4e", 0.3588, 0.6392, 0.6278], ["H", "4e", 0.0416, 0.6512, 0.4325], ["H", "4e", 0.1813, 0.4891, 0.24], ["H", "4e", 0.3263, 0.5698, 0.6827], ["H", "4e", 0.346, 0.1282, 0.5281], ["H", "4e", 0.3588, 0.6589, 0.254], ["H", "4e", 0.3889, 0.5676, 0.5739], ["H", "4e", 0.5376, 0.704, 0.6507], ["O", "4e", 0.1172, 0.6028, 0.3836], ["O", "4e", 0.1926, 0.236, 0.2045], ["N", "4e", 0.0185, 0.2376, 0.9773], ["N", "4e", 0.0414, 0.6553, 0.1513], ["N", "4e", 0.2044, 0.1544, 0.4745], ["S", "4e", 0.3615, 0.5477, 0.8626]], "relaxed_in": "r²SCAN+rVV10", "starting_structure": "a measured one from the Crystallography Open Database"}, "values": {"filled_shells": {"C 2p": {"electrons_per_atom": 2.4, "centre_eV": -6.09, "lower_mark_eV": -9.8, "upper_mark_eV": -3.0}, "H 1s": {"electrons_per_atom": 0.6, "centre_eV": -6.38, "lower_mark_eV": -10.3, "upper_mark_eV": -3.8}, "O 2p": {"electrons_per_atom": 4.7, "centre_eV": -4.5, "lower_mark_eV": -8.8, "upper_mark_eV": -1.6}, "N 2p": {"electrons_per_atom": 3.3, "centre_eV": -6.11, "lower_mark_eV": -10.8, "upper_mark_eV": -1.9}, "S 3p": {"electrons_per_atom": 4.4, "centre_eV": -1.48, "lower_mark_eV": -5.1, "upper_mark_eV": -0.2}}, "shares_within_0.3_eV_of_the_valence_band_top_percent": {"S 3p": 62, "N 2p": 28, "C 2p": 6, "O 2p": 2, "H 1s": 1, "the rest": 1}, "shares_within_0.3_eV_of_the_conduction_band_bottom_percent": {"C 2p": 43, "N 2p": 29, "S 3p": 9, "O 2p": 5, "H 1s": 4, "the rest": 10}, "shares_of_the_highest_filled_state_percent": {"S 3p": 59, "N 2p": 29, "C 2p": 6, "O 2p": 3, "H 1s": 1, "the rest": 1}, "shares_of_the_lowest_empty_state_percent": {"C 2p": 43, "N 2p": 26, "S 3p": 11, "O 2p": 5, "H 1s": 4, "the rest": 11}}, "ground_state": {"method": "r²SCAN+rVV10", "program": "our DFT code", "energy_above_hull_meV_per_atom": 177, "magnetic_order": "none"}, "notes_on_the_results": {"notes": ["What a shell has below the lowest energy that is counted, as in the 2s bands of N, O and F, is left out, so its count can be short. That limit may run through a band here, so the marks and centres of H 1s and N 2p may depend on it.", "The remaining notes are on the crystal's structure and ground state.", "Its volume ends 7% smaller than in the measured structure from which it began. The calculation leaves out thermal and zero-point expansion."]}, "run_times": {"this_property": ["Our DFT code, r²SCAN+rVV10 single point with density of states (72 atoms, 45 k-points, 308-point k-mesh for the density of states): 3.5 min on 16 vCPUs (Intel Xeon)."]}}